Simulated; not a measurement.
{"material": "amorphous SiO₂/largely crystalline HfO₂ with an oxide layer of 50% Gd and 50% Nb", "family": "dipole layers between amorphous silica and largely crystalline hafnia", "design": {"dopant": "Nb", "codopant": "Gd", "share": 50}, "added_cations_1e14_per_cm2": {"Gd": 3.63, "Nb": 3.63}, "method": "Learned potentials made this structure. NEP89 quenched the two films, and PET-MAD relaxed them, and then, with every mass set to 25 u, melted the middle of the stack at 5000 K, held it at 3200 K for 4.5 ps, cooled it to 1400 K in 9 ps and then to 100 K, and relaxed it. r²SCAN in VASP at 420 eV (PAW, Γ point, dipole correction) then relaxed it for up to 12 steps, towards 0.12 eV/Å. Atoms tagged 0 stayed where the potentials put them, and those tagged 2 moved as one body. A threshold shift is the vacuum step of a blank, which is the same stack with a layer of HfO₂, less this stack's. The learned potential is poor for open 4f shells, so it melted Y in place of Gd, and only the DFT relaxation tells the two apart. There Gd is trivalent, with its 4f electrons held in the core, so their levels are left out of the gap. Our DFT code has no PAW file of Eu, Gd or Yb with 4f in the core, so VASP calculated these cells. The undoped ones are our DFT code's.", "check_against_measurements": "This method missed its check: for six elements, differences between mean shifts were 0.32 V off, where 0.25 was allowed and predicting no change gives 0.44. That supports a large change's direction, and not its size. The other quantities are unchecked. Measured with Gd alone, in other stacks: about −0.35 V from a cap of unknown dose, though +0.11 V without the gate's silicon overlayer (Caraveo-Frescas et al., Applied Physics Letters, 2012). No measured shift was compared for Nb.", "limits": "There is no silicon channel, gate metal or fixed charge, and the layer was put at the interface by hand. The potentials have no explicit long-range electrostatics. PET-MAD's energies favour large dipoles more than r²SCAN's do, so it probably exaggerates differences between layers. The slab's free faces can set its gap. The melt's height is fixed by an assumed volume for each oxide, which the added thickness mostly repeats.", "note": "This is one small glass. Its step scatters from glass to glass by 0.6 to 1.2 V, depending on the layer, so only the mean of many is a prediction. A state's shares are of its weight inside VASP's PAW spheres, and another division would give other shares.", "zero_of_the_shifts": "The blank only adds HfO₂ to HfO₂, which should shift nothing, yet its vacuum step lies 0.26 ± 0.05 V from that of the stack with no layer, for an unknown cause. So the zero of these shifts is unsure by about that much, and those from the blank were mostly more negative than the measured ones. This layer's mean shift is negative from the blank and positive from the stack with no layer, so the calculation doesn't show which way it moves a threshold.", "threshold_shift_of_all_cells_V": {"mean": -0.213, "standard_error": 0.074, "cells": 127, "mean_from_the_stack_with_no_layer": 0.05}, "r2SCAN": {"vacuum_step_hafnia_less_silica_eV": -0.2, "slab_gap_eV": 3.146, "highest_filled_state_shares": {"O": 0.91, "Si": 0.0, "Hf": 0.08, "Gd": 0.0, "Nb": 0.01}, "lowest_empty_state_shares": {"O": 0.14, "Si": 0.0, "Hf": 0.07, "Gd": 0.0, "Nb": 0.79}, "threshold_shift_V": -0.75, "largest_force_left_eV_per_angstrom": 0.098, "dopants": {"Gd": {"effective_coordination_number": 5.34, "oxygen_bond_angstrom": 2.292, "share_of_its_oxygens_on_Si": 0.18, "share_of_its_oxygens_on_Hf": 0.53}, "Nb": {"effective_coordination_number": 4.59, "oxygen_bond_angstrom": 1.935, "share_of_its_oxygens_on_Si": 0.11, "share_of_its_oxygens_on_Hf": 0.68}}, "Si_O_Si_bridges": 46, "oxygens_on_one_Si": 4, "O_O_bonds": 0}, "structure_from_the_learned_potentials": {"cell_angstrom": [10.5, 10.5, 29.0], "elements": "O O O O Si O O Si O O O Si O O Si O O Si O O O O O O O O O O Si O Si O Si O O Si O Si O O O O Si O Si O O Si O O Si Si Si O O Si O O O O O Si Si O Si Si O Si Si Si O O O O O O O O O O Hf Hf Hf Hf Hf O Hf O O Hf Hf O O O O O O O O Hf O O O Hf Hf O Hf O O Hf Hf O Hf O O Hf O O O O O O Hf O O Hf Hf Hf O O Hf Hf Hf O Hf O O O O O O O O O O O Gd Gd Gd O Nb Nb O O O O O O O O O Nb O O Nb O Gd O", "tags": "010000101011000010001100101101100111011101101010101010001111111000110110212121212221211122121222221122121221111222212111122112112111222211111221111111111111111111111111", "positions_angstrom": [[1.927, 1.31, 7.417], [8.503, 8.933, 12.793], [3.949, 4.829, 5.646], [0.362, 1.265, 5.296], [1.901, 1.433, 5.784], [4.692, 8.739, 5.162], [7.2, 6.774, 11.91], [2.369, 4.428, 5.776], [1.324, 1.362, 11.804], [0.579, 6.617, 7.22], [0.31, 6.551, 11.57], [5.85, 6.809, 12.919], [9.398, 4.539, 6.997], [5.057, 4.369, 7.846], [8.849, 8.543, 5.842], [2.846, 0.21, 5.27], [0.872, 9.126, 11.72], [0.757, 1.27, 8.533], [10.086, 7.746, 5.12], [2.122, 8.178, 5.641], [9.423, 0.429, 11.408], [8.81, 4.904, 11.19], [7.41, 8.107, 5.209], [7.438, 3.297, 8.222], [5.468, 2.784, 9.997], [5.612, 6.641, 6.455], [4.839, 7.883, 9.305], [2.519, 7.454, 10.442], [5.364, 5.053, 6.416], [0.713, 3.962, 11.671], [4.477, 2.758, 11.288], [6.166, 9.104, 7.28], [8.04, 3.655, 6.745], [3.011, 3.146, 10.733], [0.198, 5.153, 9.333], [9.009, 8.066, 9.01], [9.86, 1.13, 7.729], [0.495, 0.122, 11.173], [4.488, 1.202, 11.724], [0.771, 2.564, 9.5], [2.357, 2.89, 5.222], [8.279, 9.154, 9.959], [7.625, 5.877, 10.629], [6.804, 4.389, 5.935], [1.488, 2.739, 10.954], [1.598, 4.3, 7.231], [4.286, 9.196, 11.459], [5.981, 8.136, 5.972], [6.732, 10.421, 11.601], [1.528, 5.65, 5.021], [5.212, 10.451, 11.027], [9.491, 1.085, 6.142], [6.101, 3.856, 8.987], [8.904, 10.156, 5.69], [3.611, 9.394, 7.468], [0.962, 7.053, 5.702], [4.798, 3.686, 12.55], [0.075, 8.015, 9.445], [8.294, 6.679, 9.405], [0.907, 0.048, 9.588], [6.411, 5.089, 9.983], [8.229, 9.806, 11.464], [4.088, 7.751, 10.754], [8.875, 8.168, 7.416], [4.966, 9.235, 8.359], [0.256, 5.11, 7.735], [4.647, 6.642, 11.793], [10.379, 5.083, 10.897], [3.306, 9.262, 5.868], [0.998, 7.828, 10.742], [5.218, 10.462, 9.388], [8.444, 2.309, 5.922], [2.525, 6.627, 23.917], [0.674, 8.227, 17.978], [2.521, 1.378, 23.92], [3.939, 2.443, 15.086], [6.023, 9.068, 23.976], [9.313, 2.758, 19.565], [4.27, 1.418, 21.965], [2.532, 5.49, 20.371], [9.524, 5.256, 22.445], [4.274, 2.671, 23.55], [0.774, 7.92, 23.547], [7.525, 2.011, 16.281], [7.772, 7.92, 23.547], [6.081, 5.949, 16.946], [7.904, 7.234, 19.887], [0.951, 0.483, 18.023], [7.772, 1.42, 21.965], [0.774, 2.67, 23.548], [9.605, 4.502, 18.533], [2.524, 9.068, 23.979], [2.538, 2.837, 20.161], [0.775, 4.142, 22.159], [0.769, 1.419, 21.964], [2.524, 3.819, 23.977], [9.522, 6.624, 23.918], [7.771, 6.67, 21.963], [2.468, 0.305, 20.162], [0.712, 1.608, 19.806], [6.022, 6.627, 23.917], [9.524, 3.816, 23.971], [1.651, 0.719, 15.185], [2.526, 0.006, 22.45], [7.794, 1.472, 19.845], [6.023, 1.378, 23.92], [6.023, 5.256, 22.446], [5.679, 9.11, 16.405], [9.865, 5.4, 20.319], [6.151, 9.43, 18.395], [4.329, 1.724, 19.722], [7.773, 9.393, 22.159], [6.023, 0.007, 22.45], [9.524, 9.064, 23.971], [6.024, 3.818, 23.974], [5.955, 4.602, 18.507], [4.271, 6.668, 21.96], [9.642, 8.036, 20.236], [6.071, 8.064, 20.058], [0.918, 3.167, 18.32], [5.576, 5.428, 20.276], [4.273, 4.141, 22.16], [4.273, 7.918, 23.547], [1.007, 5.582, 18.339], [6.12, 5.639, 13.998], [7.774, 2.671, 23.548], [2.511, 9.452, 18.435], [7.645, 5.348, 15.679], [4.273, 9.391, 22.161], [4.324, 8.376, 18.413], [0.735, 6.977, 19.872], [4.243, 6.988, 19.912], [9.525, 0.006, 22.448], [0.777, 9.392, 22.161], [2.524, 5.256, 22.447], [7.773, 4.143, 22.158], [9.261, 5.973, 17.035], [0.396, 7.354, 15.191], [4.132, 3.313, 18.291], [5.998, 0.257, 20.198], [7.868, 3.777, 17.317], [9.524, 1.374, 23.92], [0.772, 6.667, 21.963], [8.187, 7.425, 15.29], [7.849, 8.407, 18.18], [6.193, 2.779, 19.627], [4.314, 7.198, 16.386], [7.193, 9.298, 14.738], [4.108, 0.349, 15.835], [2.438, 8.079, 19.988], [0.247, 0.586, 16.236], [2.481, 4.29, 18.837], [2.876, 9.118, 16.468], [5.65, 8.16, 13.752], [6.424, 3.563, 15.383], [3.722, 5.316, 15.181], [8.95, 5.065, 14.262], [3.858, 5.787, 18.249], [7.355, 0.803, 17.923], [9.556, 0.4, 20.32], [6.411, 0.819, 15.176], [9.892, 7.735, 16.623], [4.166, 0.493, 18.087], [7.762, 5.426, 19.098], [4.73, 3.96, 14.487], [9.54, 9.639, 15.93], [9.477, 6.916, 13.537], [9.471, 1.904, 15.854]]}, "structure_after_r2SCAN": {"cell_angstrom": [10.5, 10.5, 29.0], "elements": "O O O O Si O O Si O O O Si O O Si O O Si O O O O O O O O O O Si O Si O Si O O Si O Si O O O O Si O Si O O Si O O Si Si Si O O Si O O O O O Si Si O Si Si O Si Si Si O O O O O O O O O O Hf Hf Hf Hf Hf O Hf O O Hf Hf O O O O O O O O Hf O O O Hf Hf O Hf O O Hf Hf O Hf O O Hf O O O O O O Hf O O Hf Hf Hf O O Hf Hf Hf O Hf O O O O O O O O O O O Gd Gd Gd O Nb Nb O O O O O O O O O Nb O O Nb O Gd O", "tags": "010000101011000010001100101101100111011101101010101010001111111000110110212121212221211122121222221122121221111222212111122112112111222211111221111111111111111111111111", "positions_angstrom": [[1.927, 1.31, 7.417], [8.496, 8.994, 12.709], [3.949, 4.829, 5.646], [0.362, 1.265, 5.296], [1.901, 1.433, 5.784], [4.692, 8.739, 5.162], [7.16, 6.837, 11.847], [2.369, 4.428, 5.776], [1.319, 1.37, 11.786], [0.579, 6.617, 7.22], [0.31, 6.56, 11.548], [5.817, 6.917, 12.855], [9.398, 4.539, 6.997], [5.057, 4.369, 7.846], [8.849, 8.543, 5.842], [2.846, 0.21, 5.27], [0.86, 9.14, 11.72], [0.757, 1.27, 8.533], [10.086, 7.746, 5.12], [2.122, 8.178, 5.641], [9.414, 0.46, 11.304], [8.794, 4.93, 11.2], [7.41, 8.107, 5.209], [7.438, 3.297, 8.222], [5.442, 2.766, 9.957], [5.612, 6.641, 6.455], [4.832, 7.884, 9.288], [2.485, 7.483, 10.391], [5.364, 5.053, 6.416], [0.691, 3.969, 11.666], [4.453, 2.789, 11.251], [6.166, 9.104, 7.28], [8.04, 3.655, 6.745], [2.983, 3.162, 10.696], [0.18, 5.154, 9.328], [8.97, 8.076, 9.006], [9.86, 1.13, 7.729], [0.494, 0.131, 11.152], [4.456, 1.236, 11.701], [0.743, 2.567, 9.49], [2.357, 2.89, 5.222], [8.202, 9.181, 9.897], [7.605, 5.886, 10.622], [6.804, 4.389, 5.935], [1.465, 2.752, 10.945], [1.598, 4.3, 7.231], [4.225, 9.243, 11.395], [5.981, 8.136, 5.972], [6.705, 10.48, 11.561], [1.528, 5.65, 5.021], [5.18, 10.49, 10.996], [9.491, 1.085, 6.142], [6.098, 3.848, 8.983], [8.904, 10.156, 5.69], [3.611, 9.394, 7.468], [0.962, 7.053, 5.702], [4.811, 3.763, 12.458], [0.028, 8.048, 9.455], [8.275, 6.678, 9.39], [0.947, 0.046, 9.574], [6.406, 5.07, 9.985], [8.201, 9.857, 11.392], [4.045, 7.782, 10.719], [8.875, 8.168, 7.416], [4.966, 9.235, 8.359], [0.256, 5.11, 7.735], [4.598, 6.685, 11.76], [10.363, 5.096, 10.896], [3.306, 9.262, 5.868], [0.972, 7.846, 10.733], [5.203, 10.486, 9.357], [8.444, 2.309, 5.922], [2.381, 6.851, 23.752], [0.523, 8.5, 17.903], [2.377, 1.602, 23.755], [3.707, 2.645, 14.964], [5.878, 9.291, 23.811], [9.171, 2.958, 19.455], [4.126, 1.641, 21.801], [2.385, 5.717, 20.226], [9.379, 5.48, 22.281], [4.129, 2.894, 23.385], [0.63, 8.143, 23.382], [7.38, 2.197, 16.186], [7.628, 8.144, 23.382], [5.949, 6.131, 16.861], [7.763, 7.398, 19.739], [0.851, 0.723, 17.88], [7.628, 1.644, 21.8], [0.629, 2.893, 23.383], [9.465, 4.696, 18.426], [2.379, 9.292, 23.814], [2.39, 3.035, 20.01], [0.63, 4.365, 21.994], [0.625, 1.643, 21.799], [2.379, 4.043, 23.812], [9.378, 6.848, 23.753], [7.626, 6.894, 21.798], [2.343, 0.522, 20.019], [0.556, 1.821, 19.656], [5.877, 6.85, 23.752], [9.379, 4.039, 23.806], [1.482, 0.882, 14.961], [2.381, 0.23, 22.286], [7.662, 1.67, 19.714], [5.878, 1.601, 23.755], [5.879, 5.48, 22.282], [5.555, 9.32, 16.274], [9.721, 5.63, 20.176], [6.024, 9.624, 18.267], [4.188, 1.929, 19.581], [7.628, 9.617, 21.995], [5.879, 0.23, 22.285], [9.379, 9.288, 23.806], [5.879, 4.042, 23.809], [5.835, 4.772, 18.396], [4.127, 6.891, 21.796], [9.481, 8.232, 20.066], [5.952, 8.257, 19.889], [0.739, 3.378, 18.186], [5.416, 5.639, 20.12], [4.128, 4.365, 21.995], [4.128, 8.142, 23.383], [0.844, 5.819, 18.191], [6.058, 5.764, 13.944], [7.629, 2.894, 23.383], [2.38, 9.672, 18.321], [7.513, 5.512, 15.631], [4.129, 9.615, 21.996], [4.196, 8.612, 18.29], [0.595, 7.203, 19.738], [4.102, 7.204, 19.757], [9.38, 0.23, 22.283], [0.633, 9.616, 21.996], [2.379, 5.48, 22.282], [7.628, 4.366, 21.994], [9.076, 6.163, 16.984], [0.27, 7.538, 15.192], [4.017, 3.518, 18.168], [5.861, 0.458, 20.052], [7.772, 3.952, 17.215], [9.379, 1.598, 23.755], [0.628, 6.891, 21.798], [8.041, 7.548, 15.186], [7.726, 8.575, 18.005], [6.064, 2.966, 19.486], [4.174, 7.403, 16.24], [7.122, 9.497, 14.637], [3.956, 0.533, 15.684], [2.306, 8.289, 19.84], [0.104, 0.787, 16.082], [2.332, 4.507, 18.685], [2.711, 9.315, 16.357], [5.61, 8.302, 13.615], [6.216, 3.74, 15.407], [3.565, 5.553, 14.977], [8.841, 5.139, 14.261], [3.678, 6.027, 18.09], [7.218, 0.977, 17.795], [9.417, 0.606, 20.16], [6.29, 1.039, 15.047], [9.692, 7.96, 16.61], [4.042, 0.705, 17.951], [7.612, 5.566, 19.022], [4.589, 4.136, 14.391], [9.358, 9.831, 15.804], [9.448, 6.99, 13.527], [9.303, 2.1, 15.692]]}, "run_times": ["melt and quench of 2 cells with the learned potential PET-MAD, 64 runs (168 atoms): 2,176 to 6,065 s each on 4 vCPUs (AMD EPYC, Intel Xeon).", "r²SCAN relaxation in VASP, 128 runs (168 atoms): 936 to 8,833 s each on 16 vCPUs (AMD EPYC, Intel Xeon).", "HSE06 single point in VASP, 4 runs (168 atoms): 1,689 to 2,091 s each on 16 vCPUs (AMD EPYC)."]}